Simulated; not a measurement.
{"formula": "LaAs", "space_group": "Fm-3m", "property": "optical response and colour of a metal", "method": {"name": "r²SCAN+rVV10", "program": "dft", "known_error": "In our tests on 21 metals, its reflectance near 633 nm missed the measured one by 4 percentage points in the median, but by 19 to 28 in copper, TiN and AuAl₂, and in an earlier test by 38 in VN."}, "notes": ["The spectrum is that of independent particles, without local fields or spin–orbit coupling. The free electrons' damping isn't calculated, but taken as 0.1 eV. The transitions between bands are smeared by 0.1 eV, and their lifetimes, which would smooth peaks and dips, are left out.", "A reflectance is a flat surface's at normal incidence, and the colour is that of its mirror reflection in daylight. They and ε are means over polarisations. The film is free-standing and has that mean ε, and the sunlight is AM1.5G. The sphere is far smaller than the wavelength, and a value for a range is a mean over photon energy. The dip is the lowest clear local minimum from 390 to 750 nm, and its place is only rough.", "r²SCAN+rVV10 misplaces the f levels of La, so the transitions from or to them are unreliable."], "caution": "Some of these results are doubtful; see the notes after them.", "values": {"unscreened_plasma_energy_of_free_electrons_eV": null, "lowest_plasmon_eV": null, "interband_onset_eV": null, "reflectance_percent": {"450 nm": 32, "550 nm": 31, "633 nm": 34, "650 nm": 35}, "permittivity_at_633_nm": {"ε1": 8.2, "ε2": 8.6}, "dip_in_reflectance": {"wavelength_nm": 490, "reflectance_percent": 30}, "interband_ε2": {"0.5 eV": 8.9, "0.75 eV": 10, "1 eV": 9.3, "1.25 eV": 8.7, "1.5 eV": 8.5, "2 eV": 8.4, "3 eV": 8.4, "5 eV": 7.6}, "colour_CIELAB": {"L*": 63, "a*": 3, "b*": 0, "C*": 3}, "sunlight_absorbed_by_an_opaque_piece_percent": 65, "daylight_through_a_10_nm_film_percent": 47, "absorption_of_a_small_sphere_in_water_um2_per_um3": {"400 to 700 nm": 10, "700 to 1350 nm": 4.5}, "mean_interband_ε2_from_800_to_2500_nm": 9.3}, "structure": {"cell": {"a": 6.176}, "sites": [["La", "4a", 0, 0, 0], ["As", "4b", 0.5, 0.5, 0.5]], "relaxed_in": "r²SCAN+rVV10", "starting_structure": "a measured one from the Crystallography Open Database"}, "ground_state": {"method": "r²SCAN+rVV10", "program": "dft", "energy_above_hull_meV_per_atom": 0, "magnetic_order": "none"}, "notes_on_the_results": {"notes": ["In this method it is a semimetal, whose few free carriers depend on how the Fermi level is smeared. Their plasma energy comes out about 0.4 eV, which is too rough to count as a value, and the plasmon gets none either.", "Up to 8 eV, the mean ε₂ of the transitions between bands has local peaks of 10 at 0.7 eV, 12 at 4.2 eV and 9.9 at 6.1 eV. It is already over 1 at 0.3 eV, the lowest energy that is looked at, so no onset is given.", "The absorption of a small sphere of it in water has no strong, clear peak between 0.5 and 5 eV, but rises to 44 μm² per μm³ by 5 eV. The sphere's plasmon needs ε₁ near −3.5 and a small ε₂.", "The remaining notes are on the crystal's structure and ground state.", "The ground state's bands, in r²SCAN+rVV10, touch or overlap only slightly, and that functional can close a real gap."]}, "run_times": {"this_property": ["r²SCAN+rVV10 single point with independent-particle optics (2 atoms, 1,024 k-points, 29 empty bands): 29 s on 4 vCPUs (AMD EPYC)."]}}